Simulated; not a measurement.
{"formula": "Sr6TiO8", "space_group": "Fm-3m", "property": "point defect", "of": {"defect": "Co on Ti's site"}, "method": {"name": "HSE06 supercell at one k-point, with the atoms held where r²SCAN left them after a search in PBEsol, and corrected for its size", "program": "VASP 6.6.1, with our DFT code for the band gap and the permittivities, and pydefect 0.10.1 for the correction", "known_error": "Twelve levels of V to Ni in five semiconductors, none an oxide or halide, lay 0.2 eV too near the valence band on average and up to 0.75."}, "notes": ["Only the nearest neighbours are listed, so longer bonds may be left out.", "In such a compound of Ti, HSE06's gap may be too wide as well as too narrow, and the levels' depths err with it.", "The remaining notes are on the crystal's structure and ground state.", "In a wide-gap oxide of Ti, V, Nb, Ta, Mo or W, the gap in r²SCAN is typically 0 to 15% below the measured edge of absorption, by our tests."], "caution": "Some of these results are doubtful; see the notes after them.", "values": {"host_band_gap_eV": 4.75, "stable_charges": [1, 0, -1, -2], "further_charges_may_be_stable": true, "transition_levels": [{"charges": "+1/0", "above_valence_band_eV": 0.71, "below_conduction_band_eV": 4.04}, {"charges": "0/-1", "above_valence_band_eV": 1.31, "below_conduction_band_eV": 3.44}, {"charges": "-1/-2", "above_valence_band_eV": 2.46, "below_conduction_band_eV": 2.28}]}, "structure": {"cell": {"a": 10.024}, "sites": [["Sr", "24d", 0, 0.25, 0.25], ["Ti", "4a", 0, 0, 0], ["O", "8c", 0.25, 0.25, 0.25], ["O", "24e", 0.203, 0, 0]], "relaxed_in": "r²SCAN", "starting_structure": "a guess, made by putting other elements into a structure that a learned potential had relaxed, and scaling its cell"}, "ground_state": {"method": "r²SCAN", "program": "our DFT code", "energy_above_hull_meV_per_atom": 74, "magnetic_order": "none"}, "notes_on_the_results": {"notes": ["Charges from +3 to −3 were calculated, in a supercell of 60 atoms whose images lie 10.0 Å apart. There, at one mean-value k-point, away from Γ, VASP relaxed 37 defect structures with PBEsol, and then, with r²SCAN, the best at each charge that the defect held. A relaxation stops, often at its first step in the second functional, once it is predicted to gain under 4 meV more in the first or 8 meV in the second, and that gain is counted. One that runs out of steps may have up to 50 meV left. The size correction (after Kumagai and Oba) uses a static permittivity of 21.", "VASP then ran HSE06 on seven of the defect's structures and on the perfect cell, with the atoms held. Those are the states that were stable in r²SCAN or might become so, with any other spin that lay lowest in PBEsol but that neither of the two could hold, and the hybrid hasn't tested any other charge. The valence-band top is the perfect cell's highest level, moved by r²SCAN's step from its k-point to the true top, and the gap of 4.7 eV is HSE06's by our DFT code.", "As the Fermi level rises through the gap, the defect's charge goes from +1 to 0, then −1, then −2. (+1/0) lies 0.71 eV above the valence-band top and 4.04 eV below the conduction-band bottom. (0/−1) lies 1.31 eV above the valence-band top and 3.44 eV below the conduction-band bottom. (−1/−2) lies 2.46 eV above the valence-band top and 2.28 eV below the conduction-band bottom.", "Counting from the valence-band top, the study from r²SCAN's energies, in the same gap, has (+2/+1) at 0.50 eV; (+1/0) at 1.25 eV; (0/−1) at 1.96 eV; (−1/−2) at 2.85 eV; (−2/−3) at 4.45 eV.", "At a charge of −1, with four unpaired electrons and 79% of the atoms' spin on one Co, it has 6 O at 1.93 to 2.33 Å, where Ti had 6 O at 2.04 Å. At a charge of −2, with three unpaired electrons and 92% of the atoms' spin on one Co, it has 6 O at 2.18 to 2.58 Å, where Ti had 6 O at 2.04 Å. At a charge of 0, with one unpaired electron and 78% of the atoms' spin on one Co, it has 6 O at 1.99 Å, where Ti had 6 O at 2.04 Å. At a charge of +1, with two unpaired electrons and 92% of the atoms' spin on one Co, it has 6 O at 1.94 Å, where Ti had 6 O at 2.04 Å.", "At a charge of +3 the run of a structure that isn't among the stable ones in r²SCAN didn't finish soundly, and is left out.", "Where Co has a partly filled d or f shell, its levels are less sure, since its structures and spins come from semilocal functionals, and a hybrid too can misplace such a shell. At a charge of +3 a state with four unpaired electrons lay lowest in PBEsol, but had some of its charge in a band. So the one that was kept, with no unpaired electrons, may be an excited state, and that charge more stable than it seems."]}, "run_times": {"this_property": ["Our DFT code, r²SCAN single point (15 atoms, 4×4×4 k-mesh): 6 s on 4 vCPUs (AMD EPYC).", "Our DFT code, HSE06 single point with band energies (15 atoms, 3×3×3 k-mesh, bands at 1 k-point): 20 s on 16 vCPUs (AMD EPYC).", "Our DFT code, r²SCAN single point with band energies (15 atoms, 4×4×4 k-mesh, bands at 4 k-points): 7 s on 4 vCPUs (AMD EPYC).", "Our DFT code, r²SCAN DFPT Γ-point phonons, permittivity and Born charges with their ground state (15 atoms, 4×4×4 k-mesh, further k-points of its own for the field's response): 46 s on 16 vCPUs (AMD EPYC).", "pydefect, finite-size charge corrections, 48 runs: 2 to 3 s each on 4 vCPUs (AMD EPYC), summing to 2.0 min.", "Its runs, timed or not, include those on the perfect crystal, and the semilocal search for the defect's structures."]}}